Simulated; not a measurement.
{"formula": "BaGd2NiO5", "space_group": "Immm", "property": "relaxed structure and formation energy", "method": {"name": "r²SCAN+U (U = 2.4 eV on Ni)", "program": "dft", "known_error": "On oxides and halides with a U in our tests, it missed measured formation enthalpies by 0.03 eV per atom and volumes by 1% on average. Its competing phases and elements may have used any of our builds. Put on one zero, their energies agreed within 0.13 meV per atom in nine of ten, but about one magnetic run in fifty ended in another state."}, "notes": ["A learned potential took the relaxation's first steps, and DFT finished it. No distortion of lower symmetry was looked for, except any that an order of spins or orbitals brings, so the crystal may be unstable against one.", "The hull is built from a list of measured and predicted phases of these elements, in the same method. Most of those were relaxed by a learned potential and then loosely by DFT, which in a few left the potential's cell as it was.", "The energies of the metals with a U, and of O₂, F₂ and Cl₂, each have a shift that is fitted to measured formation enthalpies.", "A label such as O1 counts that element's sites, in the structure's order.", "The formation energy is relative to bcc Ba, ferromagnetic hcp Gd, Ni's fitted energy and O₂'s fitted energy.", "Our list of phases has no other structure of this formula, so none was compared.", "Its gap is called direct or indirect in the zone of the magnetic cell, which is twice as large as the crystal's primitive cell and folds its bands.", "In our tests on oxides, the gap in r²SCAN with a U missed measured ones by 0.5 eV on average, and was about as often too wide as too narrow.", "r²SCAN+U can choose the wrong magnetic order, or give one to a crystal that really has none."], "structure": {"cell": {"a": 3.799, "b": 5.823, "c": 11.474}, "sites": [["Ba", "2a", 0, 0, 0], ["Gd", "4j", 0.5, 0, 0.2969], ["Ni", "2c", 0.5, 0.5, 0], ["O", "2d", 0.5, 0, 0.5], ["O", "8l", 0, 0.2408, 0.3527]], "relaxed_in": "r²SCAN+U (U = 2.4 eV on Ni)", "before_relaxation": {"source": "a measured one from the Crystallography Open Database", "space_group": "Immm", "cell": {"a": 3.786, "b": 5.828, "c": 11.48}, "sites": [["Ba", "2a", 0, 0, 0], ["Gd", "4j", 0.5, 0, 0.2973], ["Ni", "2c", 0.5, 0.5, 0], ["O", "2d", 0.5, 0, 0.5], ["O", "8l", 0, 0.245, 0.351]]}}, "values": {"formation_energy_eV_per_atom": -3.058, "energy_above_hull_meV_per_atom": 0, "band_gap_eV": 2.64, "gap_is_direct": false, "least_direct_gap_eV": 2.85, "density_g_per_cm3": 7.73, "volume_Å3_per_atom": 14.1, "magnetic_order": "antiferromagnetic", "kind_of_order_is_decided_in_this_method": true, "net_moment_μB_per_formula_unit": 0.0, "dimensions_of_bonding": 3, "is_polar": false, "nearest_neighbours_Å": {"Ni–O": 1.9, "Gd–O": 2.29, "Ba–O": 2.91}, "neighbours": {"Ba": "10 O (2 at 2.91 and 8 at 2.96 Å)", "Gd": "7 O (2 at 2.29, 1 at 2.33 and 4 at 2.45 Å)", "Ni": "6 O (2 at 1.90 and 4 at 2.20 Å, the nearest two 180° apart) [NiO₆ octahedron, uneven bonds, angles 79 to 101°]", "O1": "2 Ni at 1.90 Å (180° apart), 2 Gd at 2.33 Å and 2 Ba at 2.91 Å", "O2": "1 Ni at 2.20 Å, 3 Gd (1 at 2.29 and 2 at 2.45 Å) and 2 Ba at 2.96 Å"}, "shortest_distances_of_other_pairs_Å": {"Gd–Ni": 3.01, "Ba–Ni": 3.48, "Gd–Gd": 3.64, "Ba–Gd": 3.73, "Ba–Ba": 3.8, "Ni–Ni": 3.8}, "lowest_mixture_of_other_formulas": [{"formula": "Ba5Gd8Ni4O21", "space_group": "I4/m", "share_of_atoms": 0.844, "formation_energy_eV_per_atom": -3.053, "structure_is_by_analogy": true}, {"formula": "Gd2O3", "space_group": "Ia-3", "share_of_atoms": 0.111, "formation_energy_eV_per_atom": -3.81, "structure_is_from": "the Materials Project"}, {"formula": "NiO", "space_group": "Fm-3m", "share_of_atoms": 0.044, "formation_energy_eV_per_atom": -1.234, "structure_is_from": "the Materials Project"}], "energy_above_that_mixture_meV_per_atom": -1}, "measured": ["Measured at an unlisted temperature: a = 3.786 Å, b = 5.828 Å and c = 11.480 Å (Monatshefte für Chemie 118, 741, 1987; COD 2002378). The relaxed volume is 0.2% larger. In the measured cell, the relaxed fractional coordinates put every atom within 0.04 Å of its measured place.", "Measured: volume 14.07 Å³/atom (diffraction)."], "notes_on_the_results": {"notes": ["Through its 10 O, Ba shares faces with 2 Ba, 4 Gd and 4 Ni, edges with 4 Gd, and corners with 2 Ba and 8 Gd. Through its 7 O, Gd shares faces with 2 Ba and 2 Ni, edges with 2 Ba and 6 Gd, and corners with 4 Ba, 1 Gd and 2 Ni. Through its 6 O, Ni shares faces with 4 Ba and 4 Gd, and corners with 4 Gd and 2 Ni (Ni–O–Ni 180°).", "The relaxed crystal is itself among the listed phases, one from the Materials Project, and the Materials Project or the COD lists a sample in its space group.", "Occupations of the d shells' natural orbitals, out of 1 for each spin, with U = 2.4 eV on Ni: Ni, majority 1.00 × 2, 0.99 × 2, 0.98 and minority 1.00, 0.99, 0.98, 0.21, 0.13."]}, "run_times": {"relaxation_and_ground_state": ["r²SCAN+U single point, 16 runs (spin-polarised): from 9 s (9 atoms, 64 k-points, light settings) to 26 s (9 atoms, 320 k-points) on 4 vCPUs, summing to 3.8 min.", "r²SCAN+U single point (18 atoms, 200 k-points, spin-polarised): 17 s on 16 vCPUs (AMD EPYC).", "r²SCAN+U relaxation (9 atoms, 64 k-points, spin-polarised, 6 steps): 17 s on 4 vCPUs (AMD EPYC).", "r²SCAN+U single point with band energies, 3 runs (18 atoms, 200 k-points, spin-polarised): from 13 s (bands at 11 k-points) to 28 s (bands at 107 k-points) on 16 vCPUs (AMD EPYC), summing to 63 s.", "Together these used 38 vCPU-minutes."]}}